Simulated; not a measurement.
{"formula": "Na2Mo3Te3O16", "space_group": "C2", "property": "Raman spectrum", "method": {"name": "harmonic modes at Γ, from force constants, Born charges and Raman tensors by perturbation theory in r²SCAN, with Placzek's formula for a powder's areas at 532 nm and 300 K, off resonance", "program": "The DFT code, with our own scripts for the modes, their symmetries and their areas", "known_error": "In our tests on 40 insulators, half of 110 measured Raman lines were met within 1.4%, and nine in ten within 7%; the line of largest area was the one that is measured strongest in 8 of 10 crystals (whose spectra we took from memory), and no efficiency was set against a measured one."}, "notes": ["Strongest means of largest area. Widths aren't calculated, and a narrow line may stand taller.", "Only a few kinds of bond are examined in naming a mode's motion, so it may also stretch others.", "Stability away from Γ wasn't calculated.", "The values leave out spin–orbit coupling.", "The remaining notes are on the crystal's structure and ground state.", "The gap in r²SCAN is typically 20 to 30% too narrow, by our tests."], "caution": "Some of these results are doubtful; see the notes after them.", "structure": {"cell": {"a": 10.382, "b": 11.29, "c": 7.301, "beta": 127.9}, "sites": [["Na", "2a", 0, 0, 0], ["Na", "2b", 0, 0.3991, 0.5], ["Mo", "2a", 0, 0.4961, 0], ["Mo", "4c", 0.227, 0.6572, 0.4795], ["Te", "2b", 0, 0.9078, 0.5], ["Te", "4c", 0.2194, 0.7454, 1.0005], ["O", "4c", 0.0274, 0.6504, 0.8388], ["O", "4c", 0.0529, 0.4028, 0.8673], ["O", "4c", 0.0629, 0.1595, 0.3244], ["O", "4c", 0.0977, 0.8863, 0.8427], ["O", "4c", 0.1622, 0.794, 0.5693], ["O", "4c", 0.1871, 0.5541, 0.6126], ["O", "4c", 0.2153, 0.5432, 0.2643], ["O", "4c", 0.2416, 0.7848, 0.2656]], "relaxed_in": "r²SCAN", "starting_structure": "a measured one from the Crystallography Open Database"}, "values": {"lines_allowed_by_symmetry": 69, "strongest_line_cm-1": 215, "strongest_line_percent_of_area": 8, "strongest_line_efficiency_1e-9_per_cm_per_sr": 360, "total_efficiency_1e-9_per_cm_per_sr": 4300, "lines": [{"frequency_cm-1": 15, "symmetry": "B", "area_percent_of_strongest": null, "kinetic_energy_and_motion": "Na 80%"}, {"frequency_cm-1": 59, "symmetry": "B", "area_percent_of_strongest": 4, "kinetic_energy_and_motion": "O 41%, Te 30%, Na 17%"}, {"frequency_cm-1": 74, "symmetry": "B", "area_percent_of_strongest": 8, "kinetic_energy_and_motion": "Te 34%, Mo 33%, O 31%"}, {"frequency_cm-1": 75, "symmetry": "A", "area_percent_of_strongest": 6, "kinetic_energy_and_motion": "O 36%, Mo 25%, Na 23%"}, {"frequency_cm-1": 88, "symmetry": "B", "area_percent_of_strongest": 24, "kinetic_energy_and_motion": "O 40%, Mo 34%, Te 20%"}, {"frequency_cm-1": 95, "symmetry": "A", "area_percent_of_strongest": 21, "kinetic_energy_and_motion": "Te 48%, O 28%"}, {"frequency_cm-1": 108, "symmetry": "B", "area_percent_of_strongest": 2, "kinetic_energy_and_motion": "Te 54%, O 27%"}, {"frequency_cm-1": 110, "symmetry": "A", "area_percent_of_strongest": 22, "kinetic_energy_and_motion": "Te 34%, Na 30%, O 22%"}, {"frequency_cm-1": 113, "symmetry": "A", "area_percent_of_strongest": 12, "kinetic_energy_and_motion": "Te 37%, O 36%, Mo 22%"}, {"frequency_cm-1": 126, "symmetry": "B", "area_percent_of_strongest": "<1", "kinetic_energy_and_motion": "O 54%, Te 23%, Mo 20%"}, {"frequency_cm-1": 130, "symmetry": "B", "area_percent_of_strongest": 9, "kinetic_energy_and_motion": "O 53%, Na 27%, Mo 15%"}, {"frequency_cm-1": 138, "symmetry": "A", "area_percent_of_strongest": 10, "kinetic_energy_and_motion": "O 31%, Te 29%, Na 24%"}, {"frequency_cm-1": 140, "symmetry": "B", "area_percent_of_strongest": 7, "kinetic_energy_and_motion": "O 44%, Te 25%, Na 18%"}, {"frequency_cm-1": 144, "symmetry": "A", "area_percent_of_strongest": 8, "kinetic_energy_and_motion": "Mo 43%, O 42%"}, {"frequency_cm-1": 152, "symmetry": "A", "area_percent_of_strongest": 19, "kinetic_energy_and_motion": "O 36%, Te 30%, Na 26%"}, {"frequency_cm-1": 154, "symmetry": "B", "area_percent_of_strongest": 9, "kinetic_energy_and_motion": "O 48%, Te 22%, Mo 17%"}, {"frequency_cm-1": 160, "symmetry": "B", "area_percent_of_strongest": 4, "kinetic_energy_and_motion": "O 33%, Na 29%, Mo 20%"}, {"frequency_cm-1": 170, "symmetry": "A", "area_percent_of_strongest": 6, "kinetic_energy_and_motion": "Te 32%, O 29%, Na 29%"}, {"frequency_cm-1": 189, "symmetry": "B", "area_percent_of_strongest": 9, "kinetic_energy_and_motion": "O 42%, Te 28%, Na 16%"}, {"frequency_cm-1": 194, "symmetry": "B", "area_percent_of_strongest": "<1", "kinetic_energy_and_motion": "Na 50%, Mo 22%, O 20%"}, {"frequency_cm-1": 195, "symmetry": "A", "area_percent_of_strongest": 9, "kinetic_energy_and_motion": "O 71%, Na 19%"}, {"frequency_cm-1": 200, "symmetry": "B", "area_percent_of_strongest": "<1", "kinetic_energy_and_motion": "O 38%, Na 38%"}, {"frequency_cm-1": 206, "symmetry": "A", "area_percent_of_strongest": 13, "kinetic_energy_and_motion": "O 62%"}, {"frequency_cm-1": 215, "symmetry": "B", "area_percent_of_strongest": 100, "kinetic_energy_and_motion": "O 63%, Te 18%"}, {"frequency_cm-1": 218, "symmetry": "A", "area_percent_of_strongest": 42, "kinetic_energy_and_motion": "O 50%, Mo 29%, Te 17%"}, {"frequency_cm-1": 225, "symmetry": "A", "area_percent_of_strongest": 40, "kinetic_energy_and_motion": "O 71%"}, {"frequency_cm-1": 230, "symmetry": "B", "area_percent_of_strongest": 22, "kinetic_energy_and_motion": "Na 42%, O 30%, Mo 17%"}, {"frequency_cm-1": 234, "symmetry": "A", "area_percent_of_strongest": 47, "kinetic_energy_and_motion": "O 77%, Te 19%"}, {"frequency_cm-1": 239, "symmetry": "B", "area_percent_of_strongest": 21, "kinetic_energy_and_motion": "O 65%, Na 19%"}, {"frequency_cm-1": 250, "symmetry": "B", "area_percent_of_strongest": 10, "kinetic_energy_and_motion": "O 83%"}, {"frequency_cm-1": 250, "symmetry": "A", "area_percent_of_strongest": 15, "kinetic_energy_and_motion": "O 83%"}, {"frequency_cm-1": 263, "symmetry": "B", "area_percent_of_strongest": 7, "kinetic_energy_and_motion": "O 64%, Mo 30%"}, {"frequency_cm-1": 280, "symmetry": "B", "area_percent_of_strongest": 2, "kinetic_energy_and_motion": "O 84%"}, {"frequency_cm-1": 284, "symmetry": "B", "area_percent_of_strongest": 2, "kinetic_energy_and_motion": "O 74%"}, {"frequency_cm-1": 287, "symmetry": "A", "area_percent_of_strongest": 6, "kinetic_energy_and_motion": "O 71%, Mo 16%"}, {"frequency_cm-1": 302, "symmetry": "B", "area_percent_of_strongest": 12, "kinetic_energy_and_motion": "O 77%"}, {"frequency_cm-1": 302, "symmetry": "A", "area_percent_of_strongest": 17, "kinetic_energy_and_motion": "O 93%"}, {"frequency_cm-1": 317, "symmetry": "B", "area_percent_of_strongest": 3, "kinetic_energy_and_motion": "O 84%"}, {"frequency_cm-1": 331, "symmetry": "A", "area_percent_of_strongest": 16, "kinetic_energy_and_motion": "O 92%"}, {"frequency_cm-1": 352, "symmetry": "A", "area_percent_of_strongest": 8, "kinetic_energy_and_motion": "O 87%"}, {"frequency_cm-1": 362, "symmetry": "A", "area_percent_of_strongest": 26, "kinetic_energy_and_motion": "O 76%, Mo 17%"}, {"frequency_cm-1": 366, "symmetry": "B", "area_percent_of_strongest": 16, "kinetic_energy_and_motion": "O 91%"}, {"frequency_cm-1": 371, "symmetry": "A", "area_percent_of_strongest": 18, "kinetic_energy_and_motion": "O 88%"}, {"frequency_cm-1": 383, "symmetry": "B", "area_percent_of_strongest": 7, "kinetic_energy_and_motion": "O 83%"}, {"frequency_cm-1": 391, "symmetry": "B", "area_percent_of_strongest": 2, "kinetic_energy_and_motion": "O 80%"}, {"frequency_cm-1": 396, "symmetry": "A", "area_percent_of_strongest": 5, "kinetic_energy_and_motion": "O 87%"}, {"frequency_cm-1": 416, "symmetry": "A", "area_percent_of_strongest": 20, "kinetic_energy_and_motion": "O 88%"}, {"frequency_cm-1": 447, "symmetry": "B", "area_percent_of_strongest": 15, "kinetic_energy_and_motion": "O 97%"}, {"frequency_cm-1": 458, "symmetry": "A", "area_percent_of_strongest": 17, "kinetic_energy_and_motion": "O 98%"}, {"frequency_cm-1": 480, "symmetry": "A", "area_percent_of_strongest": 60, "kinetic_energy_and_motion": "O 91%"}, {"frequency_cm-1": 481, "symmetry": "B", "area_percent_of_strongest": 22, "kinetic_energy_and_motion": "O 93%"}, {"frequency_cm-1": 494, "symmetry": "A", "area_percent_of_strongest": 21, "kinetic_energy_and_motion": "O 94%"}, {"frequency_cm-1": 501, "symmetry": "B", "area_percent_of_strongest": 21, "kinetic_energy_and_motion": "O 77%, Mo 20%; stretches Mo–O"}, {"frequency_cm-1": 558, "symmetry": "B", "area_percent_of_strongest": 3, "kinetic_energy_and_motion": "O 93%; stretches Mo–O"}, {"frequency_cm-1": 595, "symmetry": "B", "area_percent_of_strongest": "<1", "kinetic_energy_and_motion": "O 89%"}, {"frequency_cm-1": 637, "symmetry": "A", "area_percent_of_strongest": 1, "kinetic_energy_and_motion": "O 94%"}, {"frequency_cm-1": 663, "symmetry": "B", "area_percent_of_strongest": 5, "kinetic_energy_and_motion": "O 93%"}, {"frequency_cm-1": 669, "symmetry": "A", "area_percent_of_strongest": 31, "kinetic_energy_and_motion": "O 93%"}, {"frequency_cm-1": 680, "symmetry": "A", "area_percent_of_strongest": 10, "kinetic_energy_and_motion": "O 91%; stretches Mo–O"}, {"frequency_cm-1": 704, "symmetry": "B", "area_percent_of_strongest": 8, "kinetic_energy_and_motion": "O 93%; stretches Mo–O"}, {"frequency_cm-1": 747, "symmetry": "B", "area_percent_of_strongest": 18, "kinetic_energy_and_motion": "O 92%"}, {"frequency_cm-1": 751, "symmetry": "A", "area_percent_of_strongest": 61, "kinetic_energy_and_motion": "O 94%"}, {"frequency_cm-1": 771, "symmetry": "A", "area_percent_of_strongest": 28, "kinetic_energy_and_motion": "O 93%; stretches Mo–O"}, {"frequency_cm-1": 855, "symmetry": "B", "area_percent_of_strongest": 16, "kinetic_energy_and_motion": "O 83%, Mo 17%; stretches Mo–O"}, {"frequency_cm-1": 883, "symmetry": "B", "area_percent_of_strongest": 12, "kinetic_energy_and_motion": "O 84%, Mo 16%; stretches Mo–O"}, {"frequency_cm-1": 887, "symmetry": "A", "area_percent_of_strongest": 24, "kinetic_energy_and_motion": "O 85%; stretches Mo–O"}, {"frequency_cm-1": 911, "symmetry": "A", "area_percent_of_strongest": 36, "kinetic_energy_and_motion": "O 91%; stretches Mo–O"}, {"frequency_cm-1": 944, "symmetry": "B", "area_percent_of_strongest": 30, "kinetic_energy_and_motion": "O 91%; stretches Mo–O"}, {"frequency_cm-1": 945, "symmetry": "A", "area_percent_of_strongest": 88, "kinetic_energy_and_motion": "O 91%; stretches Mo–O"}], "optical_modes_by_where_symmetry_allows_them": {"Raman and infrared": "33A + 36B"}, "mean_electronic_permittivity": 4.19}, "ground_state": {"method": "r²SCAN", "program": "dft", "energy_above_hull_meV_per_atom": 9, "magnetic_order": "none"}, "notes_on_the_results": {"notes": ["Its lines under 50 cm⁻¹ aren't counted among the strongest, in the shares or in the efficiencies. They lie close to the laser's own line, and their areas go nearly as the inverse square of an unsure frequency. As calculated, and in percent of the strongest line above 50 cm⁻¹, the area is 64 at 15 cm⁻¹.", "The line at 945 cm⁻¹ is 88% as strong as the strongest, so a small error could make them change places.", "In the vibration at 215 cm⁻¹, with the largest move of an atom taken as 0.1 Å, the first-order changes of length include −0.02 to +0.02 Å for Te–O (1.86 to 2.06 Å long, and changing most at 1.92) and −0.05 to +0.05 Å for Na–O (2.33 to 2.76 Å long, and changing most at 2.38).", "For the three strongest lines above 50 cm⁻¹, the sites with at least 15% of the kinetic energy are: O3 (47%) in the B line at 215 cm⁻¹; O6 (47%) and O3 (31%) in the A line at 945 cm⁻¹; O8 (40%) and O4 (29%) in the A line at 751 cm⁻¹. An element's sites are numbered in the structure's order.", "With a least direct gap of only 2.87 eV in r²SCAN, the Raman strengths are rough, and in our test a gap of 1.2 eV gave ZnO the wrong strongest line. They grow fast as a gap narrows, so any error in the gap shows in them, and a laser of 2.33 eV that is near the real gap, or above it, gives other strengths, by resonance.", "The lowest frequency is too near zero to tell whether the crystal would distort, since for such a vibration a real one under 20 cm⁻¹ can't be told from an imaginary one.", "The polar mode at 15 cm⁻¹ is so soft that a small error in the forces would move it far.", "Polar modes are given at their transverse frequencies, with only the Raman area that is scattered within about 15 cm⁻¹ of those. Their longitudinal and oblique waves scatter at other frequencies, up to 956 cm⁻¹, and are left out of the lines, the total and the shares."]}, "run_times": {"this_property": ["r²SCAN DFPT Γ-point phonons, permittivity and Born charges with their ground state (24 atoms, 48 k-points, further k-points of its own for the field's response): 3.7 min on 16 vCPUs (Intel Xeon).", "r²SCAN DFPT Raman tensors and χ⁽²⁾ with their ground state (24 atoms, 36 k-points, further k-points of its own for the field's response): 2.0 min on 16 vCPUs (Intel Xeon).", "Together these used 92 vCPU-minutes."]}}